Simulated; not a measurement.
{"guest": "Ti", "face": "hexagonal MoSi₂(10-11)", "about": "Ti in place of Si, from the face inwards. That bears on whether it gathers at the face of a growing film of MoSi2, or is buried in it. The face was cut from the crystal with a = 4.61, c = 6.60 Å, with Si outermost.", "method": "Plane-wave PAW DFT in VASP 6.6.1, with its usual datasets at 450 eV. rev-vdW-DF2 made the structures, from the proposals of the learned potential PET-MAD. RPBE, BEEF-vdW and r²SCAN+rVV10 are single points on those, with all lengths scaled to each one's own lattice. The face is an ideal one, in a small cell with no other defect, and energies are electronic unless they say otherwise. The slab is Mo18Si40, 10.2 Å thick with its lowest 18 atoms held, in a cell of 0.71 nm² by 23.8 Å. Its k-mesh is 3×3 for structures and 4×4 shifted for energies, which are extrapolated from a Gaussian smearing of 0.2 eV, and have a dipole correction. The slab's runs have no spin, and each state was tested for a magnet from one start in rev-vdW-DF2. Against rev-vdW-DF2's, lengths are +0.5% in RPBE, +0.0% in BEEF-vdW, -0.5% in r²SCAN+rVV10. The guest is counted from solid Ti, and the atom that it replaces from solid Si, which needn't be in equilibrium with this compound.", "search": "One Si atom was replaced in each of 4 of its planes. At each site, PET-MAD relaxed 32 starts up to 1.5 Å off the site, and DFT the lowest one or two that stayed within 2.4 Å of it and left the other atoms on theirs. Any structure in which whole planes of the film had slid was set aside, even if lower, since these values are for the unfaulted film. The guest may be lower between the atoms, on top of the face, or where a neighbour has filled the site, none of which is sought here, and nor is any barrier.", "known_errors": ["Our check against measurements, mostly quoted ones, had only lone atoms in pure metals, with no halogen and only two on a lattice site. It added the interstitials' zero-point energies. For the deepest H's energy against the enthalpy of solution in the bulk, in 14 cases (H), rev-vdW-DF2 was off by a mean 0.11 eV (24% of their mean size), and by 21% in the changes between them, which met our mark. The first figure is 42% in RPBE, 52% in BEEF-vdW and 23% in r²SCAN+rVV10. For the face's state against the deepest, beside the enthalpy of segregation, in 15 cases (C, S, Si and H), rev-vdW-DF2 was off by a mean 0.29 eV (23% of their mean size), and by 56% in the changes between them, which missed our mark. The first figure is 25% in RPBE, 25% in BEEF-vdW and 30% in r²SCAN+rVV10. Those on a lattice site were off by 0.70 eV (50%) and 0.75 eV (79%), against measurements that we had marked beforehand as weak.", "In random samples, the differences between a case's states and tops moved by a mean 0.01 eV (1% of their mean size) and at most 0.10 eV, in 174 cases, with two more k-points each way in rev-vdW-DF2. Lone atoms' formation energies then moved by a mean 0.01 eV (1% of their mean size) and at most 0.14 eV, in 171 cases. The Bader charges' grid wasn't tested.", "Our DFT code, a second code with its own datasets, differed on the energies between states and tops by a mean 0.02 eV (1% of their mean size) and at most 0.14 eV, in 122 cases, and in r²SCAN+rVV10 by a mean 0.02 eV (1% of their mean size) and at most 0.15 eV, in 122 cases. It didn't repeat the formation energies.", "On lattice sites, a larger slab moved those differences in rev-vdW-DF2 by a mean 0.11 eV (13% of their mean size) and at most 0.53 eV, in 18 cases, and the formation energies by a mean 0.09 eV (5% of their mean size) and at most 0.59 eV, in 20 cases.", "Between the atoms, a larger slab moved those differences in rev-vdW-DF2 by a mean 0.08 eV (4% of their mean size) and at most 0.37 eV, in 9 cases, and the formation energies by a mean 0.05 eV (4% of their mean size) and at most 0.20 eV, in 9 cases.", "With three times the starts, on the same potential, 1 of 119 states and 1 of 15 tops were new or over 0.05 eV lower."], "sites": [{"site_under_the_outermost_atoms_Å": 0.0, "the_guest_lies": "in the site", "formation_energy_eV": {"rev-vdW-DF2": 0.01, "RPBE": 0.0, "BEEF-vdW": -0.03, "r²SCAN+rVV10": -0.12, "range": "0.13 eV, of values near zero", "signs": "too near zero to tell"}, "energy_over_that_at_4.5_Å_eV": {"rev-vdW-DF2": -0.48, "RPBE": -0.58, "BEEF-vdW": -0.6, "r²SCAN+rVV10": -0.63, "range": "0.15 eV, 26% of their mean size", "signs": "agree"}, "in_rev-vdW-DF2": {"move_off_the_site_Å": 0.08, "height_over_the_clean_face's_outermost_atoms_Å": 0.03, "nearest_neighbours_Å": {"Si": [2.63, 2.63, 2.98, 3.06, 3.14], "Mo": [2.64, 2.67, 2.79]}, "bader_charge_e": 1.03, "largest_move_of_a_film_atom_Å": 0.21, "it_and_its_neighbours_Å": "Ti 0.00 0.00 0.03; Si -2.52 -0.72 0.04; Si 1.30 0.47 -2.21; Mo 1.24 -1.95 -1.23; Mo -1.21 -0.29 -2.34; Mo -0.08 2.49 -1.23; Si -1.19 -2.60 -0.82; Si 3.01 -0.26 -0.48; Si -2.43 1.73 -0.97"}}, {"site_under_the_outermost_atoms_Å": 0.6, "the_guest_lies": "in the site", "formation_energy_eV": {"rev-vdW-DF2": 0.04, "RPBE": -0.01, "BEEF-vdW": -0.01, "r²SCAN+rVV10": -0.08, "range": "0.12 eV, of values near zero", "signs": "differ"}, "energy_over_that_at_4.5_Å_eV": {"rev-vdW-DF2": -0.45, "RPBE": -0.58, "BEEF-vdW": -0.58, "r²SCAN+rVV10": -0.59, "range": "0.14 eV, 25% of their mean size", "signs": "agree"}, "in_rev-vdW-DF2": {"move_off_the_site_Å": 0.37, "height_over_the_clean_face's_outermost_atoms_Å": -0.24, "nearest_neighbours_Å": {"Si": [2.65, 2.67, 2.77, 3.07, 3.11], "Mo": [2.75, 2.79, 2.92]}, "bader_charge_e": 1.08, "largest_move_of_a_film_atom_Å": 0.09, "it_and_its_neighbours_Å": "Ti 0.00 0.00 -0.24; Si -1.73 0.50 -2.19; Si 2.60 -0.53 0.03; Mo 0.04 2.30 -1.75; Si 1.32 0.26 -2.66; Mo -1.81 -1.89 -1.22; Mo 1.38 -2.15 -1.65; Si -3.06 0.05 0.00; Si 2.47 1.77 -0.93"}}, {"site_under_the_outermost_atoms_Å": 2.7, "the_guest_lies": "in the site", "formation_energy_eV": {"rev-vdW-DF2": 0.17, "RPBE": 0.26, "BEEF-vdW": 0.24, "r²SCAN+rVV10": 0.16, "range": "0.10 eV, 48% of their mean size", "signs": "agree"}, "energy_over_that_at_4.5_Å_eV": {"rev-vdW-DF2": -0.32, "RPBE": -0.31, "BEEF-vdW": -0.32, "r²SCAN+rVV10": -0.35, "range": "0.04 eV, 12% of their mean size", "signs": "agree"}, "in_rev-vdW-DF2": {"move_off_the_site_Å": 0.07, "height_over_the_clean_face's_outermost_atoms_Å": -2.73, "nearest_neighbours_Å": {"Mo": [2.61, 2.62, 2.7, 2.72, 2.77], "Si": [2.64, 2.66, 2.69, 2.7, 2.73, 2.97, 3.12, 3.13]}, "bader_charge_e": 1.12, "largest_move_of_a_film_atom_Å": 0.14, "it_and_its_neighbours_Å": "Ti 0.00 0.00 -2.73; Mo 2.53 -0.53 -2.33; Mo -1.31 1.97 -1.60; Si -1.84 -1.78 -3.36; Si -0.02 2.33 -4.01; Si 1.19 1.57 -0.90; Si -1.43 -0.52 -0.50; Mo -1.84 0.61 -4.60; Mo -0.03 -2.51 -1.68; Si 1.30 -2.05 -3.97; Mo 1.33 0.35 -5.14; Si 1.13 -0.82 -0.11; Si -3.07 0.20 -2.22; Si 2.42 1.87 -3.39"}}, {"site_under_the_outermost_atoms_Å": 4.5, "the_guest_lies": "in the site", "formation_energy_eV": {"rev-vdW-DF2": 0.49, "RPBE": 0.57, "BEEF-vdW": 0.56, "r²SCAN+rVV10": 0.5, "range": "0.08 eV, 15% of their mean size", "signs": "agree"}, "in_rev-vdW-DF2": {"move_off_the_site_Å": 0.08, "height_over_the_clean_face's_outermost_atoms_Å": -4.54, "nearest_neighbours_Å": {"Mo": [2.62, 2.64, 2.65, 2.66, 2.72], "Si": [2.62, 2.63, 2.66, 2.69, 2.69, 3.14, 3.14, 3.19]}, "bader_charge_e": 1.11, "largest_move_of_a_film_atom_Å": 0.09, "it_and_its_neighbours_Å": "Ti 0.00 0.00 -4.54; Mo 2.52 0.71 -4.52; Si -1.16 -1.61 -6.26; Si 1.09 0.28 -2.16; Mo 0.00 2.38 -5.68; Mo -2.54 0.43 -5.17; Si -1.38 1.97 -3.41; Mo -1.39 -0.46 -2.32; Si 1.34 0.38 -6.84; Si -0.05 -2.44 -3.40; Mo 1.32 -2.08 -5.69; Si 1.10 2.69 -3.35; Si 2.38 -1.67 -3.35; Si -1.11 0.82 -7.41"}}], "run_times": ["rev-vdW-DF2 single points on a crystal at several volumes in VASP, 3 runs (2 to 9 atoms): 395 to 539 s each on 16 vCPUs (AMD EPYC, Intel Xeon).", "RPBE single points on a crystal at several volumes in VASP, 3 runs (2 to 9 atoms): 23 to 166 s each on 16 vCPUs (AMD EPYC, Intel Xeon).", "BEEF-vdW single points on a crystal at several volumes in VASP, 3 runs (2 to 9 atoms): 395 to 733 s each on 16 vCPUs (AMD EPYC).", "r²SCAN+rVV10 single points on a crystal at several volumes in VASP, 3 runs (2 to 9 atoms): 160 to 584 s each on 16 vCPUs (AMD EPYC).", "a search with the learned potential PET-MAD, 5 runs (58 atoms): 45 to 70 s each on 16 vCPUs (AMD EPYC, Intel Xeon).", "rev-vdW-DF2 relaxation of a slab in VASP, with the learned potential PET-MAD choosing the steps, 6 runs (58 atoms): 481 to 884 s each on 16 vCPUs (AMD EPYC, Intel Xeon).", "rev-vdW-DF2 single point on a slab in VASP, with Bader's charges by critic2, 5 runs (58 atoms): 381 to 830 s each on 16 vCPUs (AMD EPYC, Intel Xeon).", "RPBE, BEEF-vdW and r²SCAN+rVV10 single points on a slab in VASP, 5 runs (58 atoms): 1,536 to 2,297 s each on 16 vCPUs (AMD EPYC).", "rev-vdW-DF2 test for spin in VASP, 5 runs (58 atoms): 997 to 2,010 s each on 16 vCPUs (AMD EPYC, Intel Xeon)."]}